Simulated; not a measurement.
{"formula": "CsZnI3", "space_group": "Cmc2_1", "property": "spin–orbit splittings at the band edges", "method": {"name": "r²SCAN with spin–orbit coupling", "program": "dft", "known_error": "In our tests on 11 semiconductors with no atom heavier than tellurium, r²SCAN's split-off energies were typically 5% under the measured ones (in Carrier and Wei, arXiv:cond-mat/0403409), while its gaps are usually too narrow, and its spin splittings have had only one test against measurement (Sakano et al., arXiv:1205.3005)."}, "notes": ["The bands, and so the gap, were made self-consistent with spin–orbit coupling, with no atom moved.", "The remaining notes are on the crystal's structure and ground state.", "The gap of a halide in r²SCAN+rVV10 is typically 25 to 35% too narrow, by our tests.", "With spin–orbit coupling a gap in r²SCAN+rVV10 is usually too narrow, so it needn't be nearer the real one than the gap without."], "caution": "Some of these results are doubtful; see the notes after them.", "structure": {"cell": {"a": 8.385, "b": 14.44, "c": 6.89}, "sites": [["Cs", "4a", 0, 0.1269, 0], ["Zn", "4a", 0, 0.4275, 0.1219], ["I", "4a", 0, 0.3991, 0.5048], ["I", "8b", 0.2342, 0.1429, 0.5052]], "relaxed_in": "r²SCAN+rVV10", "starting_structure": "a calculated one from the Alexandria database"}, "values": {"r²SCAN_gap_without_the_coupling_eV": 3.55, "r²SCAN_gap_with_the_coupling_eV": 3.27, "valence_top_at": "Γ", "conduction_bottom_at": "Γ", "valence_spin_splitting_meV": 0, "valence_spin_splitting_coefficient_α_eV_Å": "under 0.05", "conduction_spin_splitting_meV": 0, "conduction_spin_splitting_coefficient_α_eV_Å": 0.08}, "ground_state": {"method": "r²SCAN+rVV10", "program": "dft", "energy_above_hull_meV_per_atom": 2, "magnetic_order": "none"}, "notes_on_the_results": {"notes": ["Without the coupling, the valence edge at Γ has three levels within 164 meV. With it, the second pair of levels there lies 72 meV lower than the first, and the third 277 meV lower. The closest fit to one threefold level has a split-off energy of 213 meV. That doesn't count as a value, since without the coupling another level lies only 47 meV beyond them, and may be among those pairs.", "Without the coupling, the conduction edge isn't a threefold level that lies clear of the other bands, so it gets no split-off energy.", "Spins at the valence edge: the band's two branches lie within 1 meV of each other. Near Γ they have no splitting that is linear in k, or one with a coefficient under 0.05 eV Å. The fit gives about 0.021, which is too small to be resolved here.", "Spins at the conduction edge: the band's two branches lie within 1 meV of each other. Near Γ they part by 2αk, with a linear coefficient α of 0.08 eV Å along [1 0 0], under 0.05 along [0 1 0], and next to nothing at right angles to both. The spins turn the opposite way to k as k goes round the point, in Dresselhaus's pattern. Their component along any one axis makes up at most 52% of their squared length, with each direction of k weighted by its splitting squared. Rashba's pattern makes up 0% of the spins' squared length, with the same weights.", "The remaining notes are on the crystal's structure and ground state.", "Learned potentials relaxed some other structures of this formula and put them higher, and DFT didn't calculate them, so one may still be lower."]}, "run_times": {"this_property": ["r²SCAN single point, 2 runs (10 atoms): 13 s (24 k-points) and 29 s (90 k-points) on 4 vCPUs (Intel Xeon).", "r²SCAN single point with band energies, 2 runs (10 atoms, 24 k-points): 20 s (bands at 4 k-points) and 27 s (bands at 50 k-points) on 4 vCPUs (Intel Xeon).", "r²SCAN+SOC single point with band energies (10 atoms, 24 k-points, with a search for the band edges over many further k-points): 32 s on 16 vCPUs (AMD EPYC).", "Together these used 14 vCPU-minutes."]}}